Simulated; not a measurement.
{"formula": "MgZr6In", "space_group": "P4/mmm", "property": "plasma frequency and Fermi velocity", "method": {"name": "r²SCAN", "program": "The DFT code and BoltzTraP2 26.3.1", "known_error": "In our tests on 28 metals, its plasma frequencies missed the measured ones by 13% in the median and were mostly too high, most of all in the magnets Fe and FeSn, at 1.7 and 2.6 times the measured."}, "notes": ["BoltzTraP2 interpolated the bands from 288 irreducible k-points. The sums over the Fermi surface are at 300 K, without spin–orbit coupling. The plasma frequency is Drude's, unscreened. All electrons are taken to have one mean free path λ, which isn't calculated. Correlations that make electrons heavier are left out."], "values": {"plasma_frequency_eV": 2.89, "rms_fermi_velocity_1e5_m_per_s": 2.73, "resistivity_times_mean_free_path_1e-16_ohm_m2": 17.6, "lowest_plasma_frequency_eV": 2.84, "highest_plasma_frequency_eV": 2.91, "resistivity_times_mean_free_path_along_best_axis_1e-16_ohm_m2": 17.2, "resistivity_times_mean_free_path_along_worst_axis_1e-16_ohm_m2": 18.5}, "structure": {"cell": {"a": 4.472, "c": 8.955}, "sites": [["Mg", "1a", 0, 0, 0], ["Zr", "1c", 0.5, 0.5, 0], ["Zr", "1d", 0.5, 0.5, 0.5], ["Zr", "4i", 0, 0.5, 0.251], ["In", "1b", 0, 0, 0.5]], "relaxed_in": "r²SCAN", "starting_structure": "a calculated one from the Alexandria database"}, "ground_state": {"method": "r²SCAN", "program": "dft", "energy_above_hull_meV_per_atom": 24, "magnetic_order": "none"}, "notes_on_the_results": {"notes": ["The plasma frequency is 2.91 eV in the ab plane and 2.84 along c, with a root mean square of 2.89. On their own k-mesh, these sums have 0.96 states per eV and atom at the Fermi level.", "The resistivity times λ is 17.2 × 10⁻¹⁶ Ω m² in the ab plane and 18.5 along c, with a harmonic mean of 17.6."]}, "run_times": {"this_property": ["r²SCAN single point with band energies, 2 runs (8 atoms, 294 k-points): 12 s (bands at 56 k-points) and 18 s (bands at 126 k-points) on 4 vCPUs (AMD EPYC).", "r²SCAN single point with band energies, 3 runs (8 atoms, 294 k-points): from 11 s (bands at 288 k-points) to 13 s (bands at 320 k-points) on 16 vCPUs (AMD EPYC), summing to 36 s.", "BoltzTraP2, band interpolation and Boltzmann transport, 3 runs (8 atoms, 9 bands): from 3 s (56 irreducible k-points) to 4 s (288 irreducible k-points) on 4 vCPUs (AMD EPYC), summing to 10 s.", "Together these used 12 vCPU-minutes."]}}